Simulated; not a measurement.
{"formula": "Y2PdAl", "space_group": "P4/mmm", "property": "optical response and colour of a metal", "method": {"name": "r²SCAN", "program": "dft", "known_error": "In our tests on 21 metals, its reflectance near 633 nm missed the measured one by 4 percentage points in the median, but by 19 to 28 in copper, TiN and AuAl₂, and in an earlier test by 38 in VN."}, "notes": ["The spectrum is that of independent particles, without local fields or spin–orbit coupling. The free electrons' damping isn't calculated, but taken as 0.1 eV. The transitions between bands are smeared by 0.1 eV, and their lifetimes, which would smooth peaks and dips, are left out.", "A reflectance is a flat surface's at normal incidence, and the colour is that of its mirror reflection in daylight. They and ε are means over polarisations. The film is free-standing and has that mean ε, and the sunlight is AM1.5G. The sphere is far smaller than the wavelength, and a value for a range is a mean over photon energy.", "The lowest plasmon is taken as the first energy at which ε₁ rises through zero with an ε₂ under 2, or under 5 if that zero is sharp. The strongest peak of energy loss can lie far higher. Over 8 eV ε₁ often grazes zero, so the plasmon can be many eV wide, and another zero could have counted. Its energy hasn't been tested against measurement."], "structure": {"cell": {"a": 3.55, "c": 7.144}, "sites": [["Y", "2g", 0, 0, 0.2379], ["Pd", "1c", 0.5, 0.5, 0], ["Al", "1d", 0.5, 0.5, 0.5]], "relaxed_in": "r²SCAN", "starting_structure": "a calculated one, made by putting other elements into a structure from the Materials Project or the Crystallography Open Database and relaxing it with the learned potential PET-OMat"}, "values": {"unscreened_plasma_energy_of_free_electrons_eV": 3.65, "least_unscreened_plasma_energy_over_polarisations_eV": 3.26, "polarisation_of_plasmon_and_onset": "across c", "lowest_plasmon_eV": 12.74, "interband_onset_eV": null, "reflectance_percent": {"450 nm": 44, "550 nm": 52, "633 nm": 56, "650 nm": 57}, "permittivity_at_633_nm": {"ε1": -3.6, "ε2": 18}, "interband_ε2": {"0.5 eV": 62, "0.75 eV": 43, "1 eV": 35, "1.25 eV": 25, "1.5 eV": 21, "2 eV": 17, "3 eV": 12, "5 eV": 8.3}, "plasmonic_quality_−ε1/ε2_at_633_nm": 0.2, "colour_CIELAB": {"L*": 78, "a*": 0, "b*": 8, "C*": 8}, "sunlight_absorbed_by_an_opaque_piece_percent": 43, "daylight_through_a_10_nm_film_percent": 29, "width_of_hyperbolic_range_eV": 0.0, "absorption_of_a_small_sphere_in_water_um2_per_um3": {"400 to 700 nm": 19, "700 to 1350 nm": 6.0}, "mean_interband_ε2_from_800_to_2500_nm": 35}, "ground_state": {"method": "r²SCAN", "program": "dft", "energy_above_hull_meV_per_atom": 45, "magnetic_order": "none"}, "notes_on_the_results": {"notes": ["The free electrons' plasma energy is 3.65 eV (3.8 across c and 3.3 along c). The plasmon is given for light polarised across c, where the crystal conducts best. That polarisation's ε₁ first rises through zero at 1.64 eV, but with an ε₂ of 18 that is too damped to count as a plasmon. The lowest zero that is sharp, or has little loss, is the plasmon at 12.74 eV.", "For light polarised across c, the ε₂ of the transitions between bands is already over 1 at 0.3 eV, the lowest energy that is looked at, so no onset is given. A clear window, in which it stays under 1 just above the plasmon, is looked for only where the plasmon lies under 5 eV.", "The absorption of a small sphere of it in water has no strong, clear peak between 0.5 and 5 eV, but rises to 63 μm² per μm³ by 5 eV. The sphere's plasmon needs ε₁ near −3.5 and a small ε₂.", "From 4.18 eV to 4.40 eV, ε₁ is negative for one polarisation and positive for another, and that is the widest of several such stretches. But to count as hyperbolic it has to be larger in size than ε₂ in both, and no such range is 0.05 eV wide. Within that stretch it comes nearest at 4.36 eV, where ε is −0.24 + 9.3i across c and 0.71 + 9.9i along c."]}, "run_times": {"this_property": ["r²SCAN single point with independent-particle optics (4 atoms, 648 k-points, 324-point k-mesh for the optics, 64 bands, k·p interpolation between the k-points): 29 s on 4 vCPUs (AMD EPYC)."]}}